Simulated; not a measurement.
{"formula": "K3NaHf2Se6", "space_group": "C2/m", "property": "relaxed structure and formation energy", "method": {"name": "r²SCAN+rVV10", "program": "dft"}, "notes": ["A learned potential took the relaxation's first steps, and DFT finished it. No distortion of lower symmetry was looked for, except any that an order of spins or orbitals brings, so the crystal may be unstable against one.", "The values with spin–orbit coupling rest on a further run, with no atom moved. All the others leave it out.", "The hull is built from a list of measured and predicted phases of these elements, in the same method. Most of those were relaxed by a learned potential and then loosely by DFT, which in a few left the potential's cell as it was.", "In our tests the cohesive energies of 22 transition metals missed by 0.4 eV per atom on average, and a compound carries its elements' errors in proportion.", "A label such as K1 counts that element's sites, in the structure's order.", "The formation energy is relative to bcc K, bcc Na, hcp Hf and trigonal Se.", "Our list of phases has no other structure of this formula, so none was compared.", "The gap in r²SCAN+rVV10 is typically 20 to 30% too narrow, by our tests.", "With spin–orbit coupling a gap in r²SCAN+rVV10 is usually too narrow, so it needn't be nearer the real one than the gap without."], "values": {"formation_energy_eV_per_atom": -1.579, "energy_above_hull_meV_per_atom": 0, "cohesive_energy_eV_per_atom": 4.37, "band_gap_eV": 2.11, "gap_is_direct": false, "least_direct_gap_eV": 2.35, "density_g_per_cm3": 5.08, "volume_Å3_per_atom": 26.46, "magnetic_order": "none", "formation_energy_with_spin_orbit_eV_per_atom": -1.577, "band_gap_with_spin_orbit_eV": 1.96, "least_direct_gap_with_spin_orbit_eV": 2.3, "dimensions_of_bonding": 3, "is_polar": false, "nearest_neighbours_Å": {"Hf–Se": 2.69, "Na–Se": 2.92, "K–Se": 3.12}, "neighbours": {"K1": "6 Se (2 at 3.12 and 4 at 3.31 Å) [KSe₆ octahedron, angles 74 to 106°]", "K2": "6 Se (2 at 3.16, 2 at 3.25 and 2 at 3.32 Å) [KSe₆ octahedron, angles 73 to 109°]", "Na": "6 Se (2 at 2.92 and 4 at 2.96 Å) [NaSe₆ octahedron, angles 84 to 96°]", "Hf": "6 Se (2 at 2.69 and 4 at 2.70 Å) [HfSe₆ octahedron, angles 82 to 95°]", "Se1": "2 Hf at 2.70 Å, 1 Na at 2.92 Å and 3 K (1 at 3.12 and 2 at 3.25 Å)", "Se2": "2 Hf at 2.69 and 2.70 Å, 1 Na at 2.96 Å and 3 K (1 at 3.16, 1 at 3.31 and 1 at 3.32 Å)"}, "shortest_distances_of_other_pairs_Å": {"K–K": 3.77}, "lowest_mixture_of_other_formulas": [{"formula": "K2HfSe3", "space_group": "C2/m", "share_of_atoms": 0.75, "formation_energy_eV_per_atom": -1.57, "structure_is_from": "OQMD"}, {"formula": "Na2HfSe3", "space_group": "C2/m", "share_of_atoms": 0.25, "formation_energy_eV_per_atom": -1.529, "structure_is_by_analogy": true}], "energy_above_that_mixture_meV_per_atom": -19}, "structure": {"cell": {"a": 6.997, "b": 12.127, "c": 7.838, "beta": 107.31}, "sites": [["K", "2a", 0, 0, 0], ["K", "4g", 0, 0.3445, 0], ["Na", "2d", 0, 0.5, 0.5], ["Hf", "4h", 0, 0.1681, 0.5], ["Se", "4i", 0.2051, 0, 0.6969], ["Se", "8j", 0.251, 0.1813, 0.2977]], "relaxed_in": "r²SCAN+rVV10", "before_relaxation": {"source": "a calculated one from the Open Quantum Materials Database", "space_group": "C2/m", "cell": {"a": 7.071, "b": 12.273, "c": 7.951, "beta": 107.35}, "sites": [["K", "2a", 0, 0, 0], ["K", "4g", 0, 0.344, 0], ["Na", "2d", 0, 0.5, 0.5], ["Hf", "4h", 0, 0.1682, 0.5], ["Se", "4i", 0.2013, 0, 0.6955], ["Se", "8j", 0.2498, 0.1831, 0.3]]}}, "notes_on_the_results": {"notes": ["Through its 6 Se, Na shares edges with 6 Hf. Through its 6 Se, Hf shares edges with 3 Na and 3 Hf. That count leaves out K.", "The relaxed crystal is itself among the listed phases, one from OQMD.", "No moments survive from a start with parallel spins.", "The band gap is indirect, from Γ to the zone-boundary point k = (0, 1, 0). The least direct gap lies at the zone-boundary point k = (0, 1, 0). Here k is in the reciprocal axes of the conventional cell."], "on_the_method": {"known_error": "On compounds with a large volume per atom in our tests, it missed measured formation enthalpies by 0.06 eV per atom and volumes by 1.7% on average. Its competing phases and elements may have used any of our builds. Put on one zero, their energies agreed within 0.13 meV per atom in nine of ten, but about one magnetic run in fifty ended in another state."}}, "run_times": {"relaxation_and_ground_state": ["The learned potential PET-MAD, first guess at the structure, which DFT may not use (12 atoms): 13 s on 4 vCPUs (AMD EPYC).", "r²SCAN+rVV10 single point, 2 runs (12 atoms): 9 s (3×3×3 k-mesh) and 27 s (30 k-points, spin-polarised) on 4 vCPUs (Intel Xeon).", "r²SCAN+rVV10 single point (12 atoms, 135 k-points): 11 s on 16 vCPUs (Intel Xeon).", "r²SCAN+rVV10 relaxation (12 atoms, 30 k-points, 5 steps): 12 s on 16 vCPUs (Intel Xeon).", "r²SCAN+rVV10 single point with band energies (12 atoms, 30 k-points, bands at 77 k-points): 19 s on 16 vCPUs (Intel Xeon).", "r²SCAN+rVV10 single point with band energies (12 atoms, 30 k-points, bands at 10 k-points): 10 s on 4 vCPUs (Intel Xeon).", "r²SCAN+rVV10+SOC single point with band energies, 2 runs (12 atoms, 3×3×3 k-mesh): 17 s (bands at 10 k-points) and 27 s (with a search for the band edges over many further k-points) on 16 vCPUs (Intel Xeon).", "Together these used 27 vCPU-minutes."]}}